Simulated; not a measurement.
{"formula": "K2BaMo2O8", "space_group": "R-3m", "property": "refractive index and optical absorption", "method": {"name": "r²SCAN by independent particles, moved to HSE06's gap, without excitons, local fields, phonons or spin–orbit coupling", "program": "dft", "known_error": "In our tests on 54 crystals with direct gaps over 1.2 eV, it missed the refractive index measured below the gap by 3% on average, while Abbe numbers were about a quarter too high, and absorption near the edge was often only half the measured."}, "notes": ["The onsets share the error of HSE06's gap. In our tests on 35 oxides of early transition metals to which it gave over 4 eV, HSE06's gap was always wider than the measured one, mostly an edge of absorption, by 1.0 eV on average.", "Coordinates of k are in the reciprocal axes of the conventional cell.", "The remaining notes are on the crystal's structure and ground state.", "In a wide-gap oxide of Ti, V, Nb, Ta, Mo or W, the gap in r²SCAN is typically 0 to 15% below the measured edge of absorption, by our tests."], "structure": {"cell": {"a": 5.999, "c": 21.411}, "sites": [["K", "6c", 0, 0, 0.1963], ["Ba", "3a", 0, 0, 0], ["Mo", "6c", 0, 0, 0.4041], ["O", "6c", 0, 0, 0.3217], ["O", "18h", 0.1613, 0.8387, 0.5694]], "relaxed_in": "r²SCAN", "starting_structure": "a calculated one from the Materials Cloud three-dimensional crystals database, as copied in the data set Massive Atomic Diversity"}, "values": {"refractive_index_at_long_wavelengths": 1.84, "electronic_permittivity": 3.4, "refractive_index_at_589_nm": 1.88, "refractive_index_at_589_nm_by_polarisation": {"across c": 1.88, "along c": 1.87}, "birefringence_at_long_wavelengths": 0.01, "birefringence_at_589_nm": 0.012, "abbe_number": 36, "onset_of_direct_absorption_at_1_per_μm_eV": 6.13, "onset_above_band_gap_eV": 0.15, "onset_of_direct_absorption_at_10_per_μm_eV": 6.15, "direct_absorption_at_589_nm_per_μm": 0, "efficiency_of_an_ideal_solar_cell_0.5_μm_thick_by_direct_absorption_percent": 0.0}, "ground_state": {"method": "r²SCAN", "program": "dft", "energy_above_hull_meV_per_atom": 0, "magnetic_order": "none"}, "notes_on_the_results": {"notes": ["Every transition is moved up by 1.10 eV, which makes the least direct gap 6.13 eV, as in HSE06. The band gap in HSE06 is 5.98 eV, and without phonons nothing is absorbed between the two.", "The transition across r²SCAN's least direct gap, at a point near k = (0.44, 0, 1.01), is weak: its Kane energy 2|p|²/m is 0.22 eV, as a mean over polarisations (0.33 across c and 0.00 along c). The first transition at that point whose mean Kane energy is 1 eV or more lies 0.40 eV higher. But absorption is strong just above that gap, so the transition across the least direct gap doesn't describe the edge.", "The polarisations' onsets lie close together: their spread, from where one reaches 1 per μm to where all do, is 0.04 eV.", "Up to 13 eV, the mean ε₂, smoothed, has peaks of 8.5 at 6.5 eV, 4.6 at 8.5 eV, 7.2 at 9.4 eV and 3.8 at 11.3 eV."]}, "run_times": {"this_property": ["HSE06 single point with band energies (13 atoms, 25 k-points, bands at 4 k-points): 12 s on 16 vCPUs (AMD EPYC).", "r²SCAN single point with independent-particle optics, 2 runs (13 atoms, 108 k-points): 12 s (1 k-point for the optics, 43 empty bands) and 4.4 min (61 empty bands) on 4 vCPUs (AMD EPYC).", "Together these used 22 vCPU-minutes."]}}